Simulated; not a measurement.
{"formula": "YPtAs", "space_group": "P6_3/mmc", "property": "electric field gradients and quadrupole couplings", "method": {"name": "r²SCAN", "program": "dft", "known_error": "In our tests on 74 crystals, 83 quadrupole couplings of various elements lay typically 10% from the measured ones, and within 25% four times in five, though small ones can be far off."}, "notes": ["The gradients are for atoms at rest. Vzz is the tensor's principal value of largest size. A coupling is the size of eQVzz/h, for the isotope's tabulated quadrupole moment Q (Stone, IAEA, INDC(NDS)-0833, 2021). A site's number counts its element's sites in the structure's order.", "Spin–orbit coupling is left out, which can move the gradients at and beside Pt. In our tests it moved some heavy elements' by next to nothing, and Bi's in Bi₂Se₃ by over half."], "caution": "Some of these results are doubtful; see the notes after them.", "structure": {"cell": {"a": 4.268, "c": 15.354}, "sites": [["Y", "2a", 0, 0, 0], ["Y", "2b", 0, 0, 0.25], ["Pt", "4f", "1/3", "2/3", 0.1346], ["As", "4f", "1/3", "2/3", 0.6172]], "relaxed_in": "r²SCAN", "starting_structure": "a calculated one from the Materials Project"}, "values": {"sites": {"Y1": {"Vzz_1e21_V_per_m2": 0.98, "asymmetry": 0.0}, "Y2": {"Vzz_1e21_V_per_m2": 1.05, "asymmetry": 0.0}, "Pt": {"Vzz_1e21_V_per_m2": null}, "As": {"Vzz_1e21_V_per_m2": -9.53, "asymmetry": 0.0, "Vzz_axis": "along c", "isotope": "75As", "quadrupole_coupling_size_MHz": 71.7, "highest_NQR_line_MHz": 35.8}}}, "ground_state": {"method": "r²SCAN", "program": "dft", "energy_above_hull_meV_per_atom": 0, "magnetic_order": "none"}, "notes_on_the_results": {"notes": ["In 10²¹ V/m², Vzz comes out as +29.7 (asymmetry 0.00) at Pt. That isn't given as a value, since it's what is left of large parts that cancel, on which our codes have disagreed.", "By Löwdin's projections, As's p orbital along the axis of Vzz holds 1.41 electrons, and the two across it 1.25 each on average. These counts move charge from anions to cations, so they compare only between sites with like neighbours, and to about 0.03 electron. In our tests an imbalance of under 0.2 electron followed the gradient poorly.", "At Y1 and Y2, a coarser mesh of k-points may change the gradient by up to a quarter, or by 0.04 × 10²¹ V/m² where it is small."]}, "run_times": {"this_property": ["r²SCAN single point with electric field gradients (12 atoms, 1,125 k-points): 8 s on 16 vCPUs (AMD EPYC).", "r²SCAN single point with electric field gradients (12 atoms, 576 k-points): 26 s on 4 vCPUs (AMD EPYC).", "r²SCAN single point (12 atoms, 576 k-points): 28 s on 4 vCPUs (AMD EPYC).", "Together these used 5.7 vCPU-minutes."]}}